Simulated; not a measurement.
{"formula": "HfTi2Au6", "space_group": "C2/m", "property": "magnetic ground state among collinear orders", "method": {"name": "r²SCAN", "program": "dft", "known_error": "On metals with no moment on V to Ni or in an f shell in our tests, it told rightly whether a magnet has a net moment or is an antiferromagnet in 4 of 7, gave moments to 7 of 18 that have no magnetic order, and made weak magnets' moments several times too large. Its competing phases and elements may have used any of our builds. Put on one zero, their energies agreed within 0.13 meV per atom in nine of ten, but about one magnetic run in fifty ended in another state."}, "notes": ["The moments are spins alone, and a site's is that within a sphere whose radius is about 0.4 of its atom's shortest bond.", "The values with spin–orbit coupling rest on a further run, with no atom moved and the spins started along c. All the others leave it out.", "r²SCAN can give a metal moments that are too large, or that the real one lacks, and can choose the wrong order."], "caution": "Some of these results are doubtful; see the notes after them.", "structure": {"cell": {"a": 4.93, "b": 15.04, "c": 4.93, "beta": 119.91}, "sites": [["Hf", "2a", 0, 0, 0], ["Ti", "4h", 0, 0.1669, 0.5], ["Au", "4i", 0.3295, 0, 0.6665], ["Au", "8j", 0.1662, 0.3334, 0.8348]], "relaxed_in": "r²SCAN", "starting_structure": "a calculated one from the Alexandria database"}, "values": {"magnetic_order": "antiferromagnetic", "kind_of_order_is_decided_in_this_method": true, "net_moment_μB_per_formula_unit": 0.0, "site_moments_μB": {"Ti": [0.68, -0.68]}, "with_spin_orbit": {"sizes_of_spin_moments_μB": {"Ti": 0.63}}, "without_it_on_the_same_k_points": {"sizes_of_spin_moments_μB": {"Ti": 0.69}}, "list_of_orders": [{"order": "the ground state's order (spins opposed in none of the Ti–Ti pairs at 3.51 Å, 2/3 at 4.93 Å, all at 4.95 Å and none at 5.02 Å)", "energy_meV_per_magnetic_atom": -12.7}, {"order": "spins opposed in half of the Ti–Ti pairs at 3.51 Å, 2/3 at 4.93 Å, half at 4.95 Å and none at 5.02 Å", "energy_meV_per_magnetic_atom": -7.4}, {"order": "spins opposed in none of the Ti–Ti pairs at 3.51 Å, 2/3 at 4.93 Å, all at 4.95 Å and all at 5.02 Å", "energy_meV_per_magnetic_atom": -4.7}, {"order": "spins opposed in half of the Ti–Ti pairs at 3.51 Å, 2/3 at 4.93 Å, half at 4.95 Å and all at 5.02 Å", "energy_meV_per_magnetic_atom": -3.4}, {"order": "parallel spins (0.5 μB on Ti)", "energy_meV_per_magnetic_atom": 0}, {"order": "spins opposed in all of the Ti–Ti pairs at 3.51 Å, 2/3 at 4.93 Å, none at 4.95 Å and none at 5.02 Å (0.5 μB on Ti)", "energy_meV_per_magnetic_atom": 0.6}]}, "ground_state": {"method": "r²SCAN", "program": "dft", "energy_above_hull_meV_per_atom": 84}, "notes_on_the_results": {"notes": ["By their coarse meshes of k-points, the list's energies can be several meV off.", "Spins are parallel out to 3.51 Å, and opposed in 3/4 of the Ti–Ti pairs at 4.94 Å and in none at 5.02 Å. The spins form alternating (001) layers, 4.3 Å apart.", "This is the lowest state found from 13 collinear starts. The list's distances and energies, per Ti, are from rougher runs with fewer k-points, on the structure relaxed from parallel spins. With the two compared states relaxed and with the full k-points, this state lies 14.6 meV per Ti below parallel spins. The list leaves out further states, from +2.1 up."]}}